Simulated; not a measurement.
{"formula": "CuBS2", "space_group": "I-42d", "property": "self-trapping of a carrier as a small polaron", "of": {"carrier": "hole"}, "method": {"name": "r²SCAN supercell at one k-point, searched from several distortions in PBEsol, with the carrier's self-interaction avoided by taking its energy from an orbital of the distorted, neutral cell and its forces from a run with a twentieth of it", "program": "VASP 6.6.1, with our DFT code for the permittivities", "known_error": "In 34 cases in oxides and halides, of which only three were free holes, it agreed with measurement on whether a carrier traps itself."}, "notes": ["A starting distortion around a single atom was calculated for Cu and S, and for no other element.", "The remaining notes are on the crystal's structure and ground state.", "r²SCAN puts Cu's and Ag's filled d levels too high, so such a compound's gap is typically 0.6 to 1.1 eV too narrow, and can close."], "values": {"trapping_energy_eV": 0.0}, "structure": {"cell": {"a": 4.988, "c": 9.042}, "sites": [["Cu", "4a", 0, 0, 0], ["B", "4b", 0, 0, 0.5], ["S", "8d", 0.303, 0.25, 0.125]], "relaxed_in": "r²SCAN", "starting_structure": "a calculated one from the Materials Project"}, "ground_state": {"method": "r²SCAN", "program": "our DFT code", "energy_above_hull_meV_per_atom": 0, "magnetic_order": "none"}, "notes_on_the_results": {"notes": ["The supercell has 64 atoms, and its images lie 10.0 Å apart. In that cell, at one mean-value k-point, away from Γ, VASP relaxed five starting distortions with PBEsol, in which none bound the hole, and then the likeliest of them with r²SCAN. In r²SCAN, at that k-point, the undistorted cell's highest filled orbital is 64% on Cu and 34% on S, counting only what lies within spheres about the atoms.", "No self-trapped hole was found. From the likeliest starting structure it spread too far to count as localised in both functionals, even when the forces that it exerts on the atoms were artificially increased. So the trapping energy is given as 0. A large polaron, wider than the cell, isn't ruled out."]}, "run_times": {"this_property": ["Our DFT code, r²SCAN single point (8 atoms, 75 k-points): 4 s on 4 vCPUs (AMD EPYC).", "Our DFT code, r²SCAN DFPT Γ-point phonons, permittivity and Born charges with their ground state (8 atoms, 128 k-points, 128-point k-mesh for the density and further k-points of its own for the field's response): 12 s on 16 vCPUs (AMD EPYC)."]}}